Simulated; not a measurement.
{"formula": "TlLaTiS4", "space_group": "P2_1/m", "property": "electric field gradients and quadrupole couplings", "method": {"name": "r²SCAN+rVV10", "program": "dft", "known_error": "In our tests on 74 crystals, 83 quadrupole couplings of various elements lay typically 10% from the measured ones, and within 25% four times in five, though small ones can be far off."}, "notes": ["The gradients are for atoms at rest. Vzz is the tensor's principal value of largest size. A coupling is the size of eQVzz/h, for the isotope's tabulated quadrupole moment Q (Stone, IAEA, INDC(NDS)-0833, 2021). A site's number counts its element's sites in the structure's order.", "Spin–orbit coupling is left out, which can move the gradients at and beside Tl. In our tests it moved some heavy elements' by next to nothing, and Bi's in Bi₂Se₃ by over half.", "We haven't compared a gradient at Tl with measurement, so the known error doesn't cover it.", "The remaining notes are on the crystal's structure and ground state.", "The gap in r²SCAN+rVV10 is typically 20 to 30% too narrow, by our tests."], "caution": "Some of these results are doubtful; see the notes after them.", "values": {"sites": {"Tl": {"Vzz_1e21_V_per_m2": 3.41, "asymmetry": 0.87}, "La": {"Vzz_1e21_V_per_m2": 9.64, "asymmetry": 0.45, "Vzz_axis": "along b", "isotope": "139La", "quadrupole_coupling_size_MHz": 48.0, "highest_NQR_line_MHz": 10.1}, "Ti": {"Vzz_1e21_V_per_m2": -3.69, "asymmetry": 0.1, "isotope": "49Ti", "quadrupole_coupling_size_MHz": 22.0, "highest_NQR_line_MHz": 4.71}, "S1": {"Vzz_1e21_V_per_m2": 1.64, "asymmetry": 0.79, "isotope": "33S", "quadrupole_coupling_size_MHz": 2.75, "highest_NQR_line_MHz": 1.51}, "S2": {"Vzz_1e21_V_per_m2": -0.95, "asymmetry": 0.61, "isotope": "33S", "quadrupole_coupling_size_MHz": 1.59, "highest_NQR_line_MHz": 0.842}, "S3": {"Vzz_1e21_V_per_m2": -2.56, "asymmetry": 0.18, "isotope": "33S", "quadrupole_coupling_size_MHz": 4.29, "highest_NQR_line_MHz": 2.16}}}, "structure": {"cell": {"a": 6.843, "b": 6.612, "c": 8.673, "beta": 108.48}, "sites": [["Tl", "2e", 0.214, 0.25, 0.434], ["La", "2e", 0.2685, 0.25, 0.9454], ["Ti", "2e", 0.7116, 0.25, 0.8074], ["S", "2e", 0.9109, 0.25, 0.0683], ["S", "2e", 0.9171, 0.25, 0.6503], ["S", "4f", 0.5104, 0.0086, 0.2253]], "relaxed_in": "r²SCAN+rVV10", "starting_structure": "a calculated one from the Alexandria database"}, "ground_state": {"method": "r²SCAN+rVV10", "program": "dft", "energy_above_hull_meV_per_atom": 41, "magnetic_order": "none"}, "notes_on_the_results": {"notes": ["Where the asymmetry is near 1, Vzz's sign and axis say little."]}, "run_times": {"this_property": ["r²SCAN+rVV10 single point with electric field gradients (14 atoms, 96 k-points): 12 s on 16 vCPUs (Intel Xeon)."]}}